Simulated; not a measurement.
{"formula": "Yb4Hf3O12", "space_group": "P-1", "property": "relaxed structure and formation energy", "method": {"name": "r²SCAN", "program": "our DFT code", "known_error": "On oxides and halides in our tests, it missed measured formation enthalpies by 0.07 eV per atom and volumes by 1% on average. Its competing phases and elements may have used any of our builds. Put on one zero, their energies agreed within 0.13 meV per atom in nine of ten, but about one magnetic run in fifty ended in another state."}, "notes": ["A learned potential took the relaxation's first steps, and DFT finished it. No distortion of lower symmetry was looked for, except any that an order of spins or orbitals brings, so the crystal may be unstable against one.", "The values with spin–orbit coupling rest on a further run, with no atom moved and the spins started along c. All the others leave it out. In our tests on six compounds, our DFT code and VASP differed by 0.01 eV per atom on average in the coupling's effect on the formation energy.", "The hull is built from a list of measured and predicted phases of these elements, in the same method. Most of those were relaxed by a learned potential and then loosely by DFT, which in a few left the potential's cell as it was.", "In our tests the cohesive energies of 22 transition metals missed by 0.4 eV per atom on average, and a compound carries its elements' errors in proportion.", "A label such as Yb1 counts that element's sites, in the structure's order.", "The formation energy is relative to fcc Yb, hcp Hf and O₂ molecules.", "r²SCAN binds trivalent Yb too weakly, by about 0.6 eV for each Yb atom beyond its usual error, and divalent YbCl₂ by 0.4, in our tests against measurement. It also puts Yb's filled 4f levels too high, which narrows the gap of a compound of divalent Yb or closes it.", "Its gap is called direct or indirect in the zone of the magnetic cell, which is twice as large as the crystal's primitive cell and folds its bands.", "Beside the open 4f shell of trivalent Ce, Eu or Yb, the gap in r²SCAN usually opens at the 4f levels, and was 4 to 8 times too narrow in our tests on five oxides.", "With spin–orbit coupling a gap in r²SCAN is usually too narrow, so it needn't be nearer the real one than the gap without.", "r²SCAN can choose the wrong magnetic order, or give one to a crystal that really has none."], "caution": "Some of these results are doubtful; see the notes after them.", "structure": {"cell": {"a": 6.25, "b": 6.278, "c": 6.442, "alpha": 99.77, "beta": 98.63, "gamma": 99.54}, "sites": [["Yb", "2i", 0.304, 0.135, 0.609], ["Yb", "2i", 0.3896, 0.6999, 0.8661], ["Hf", "1a", 0, 0, 0], ["Hf", "2i", 0.1498, 0.6036, 0.3275], ["O", "2i", 0.0252, 0.6771, 0.8867], ["O", "2i", 0.0795, 0.9161, 0.3066], ["O", "2i", 0.1726, 0.4291, 0.5741], ["O", "2i", 0.3151, 0.0673, 0.9408], ["O", "2i", 0.4121, 0.8125, 0.5666], ["O", "2i", 0.4146, 0.583, 0.179]], "relaxed_in": "r²SCAN", "before_relaxation": {"source": "a guess, made by putting other elements into another crystal's structure, and relaxing or resizing it with learned potentials", "space_group": "P-1", "cell": {"a": 6.216, "b": 6.26, "c": 6.47, "alpha": 99.99, "beta": 98.47, "gamma": 99.52}, "sites": [["Yb", "2i", 0.3031, 0.1338, 0.6094], ["Yb", "2i", 0.3892, 0.6999, 0.8664], ["Hf", "1a", 0, 0, 0], ["Hf", "2i", 0.1503, 0.6025, 0.3289], ["O", "2i", 0.0228, 0.6775, 0.8835], ["O", "2i", 0.0796, 0.9144, 0.304], ["O", "2i", 0.1717, 0.4277, 0.5735], ["O", "2i", 0.3149, 0.0669, 0.9405], ["O", "2i", 0.411, 0.8113, 0.567], ["O", "2i", 0.4144, 0.5846, 0.1784]]}}, "values": {"formation_energy_eV_per_atom": -3.654, "energy_above_hull_meV_per_atom": 0, "cohesive_energy_eV_per_atom": 6.88, "band_gap_eV": 0.9, "gap_is_direct": true, "least_direct_gap_eV": 0.9, "density_g_per_cm3": 9.76, "volume_Å3_per_atom": 12.71, "magnetic_order": "antiferromagnetic", "kind_of_order_is_decided_in_this_method": false, "net_moment_μB_per_formula_unit": 0.0, "formation_energy_with_spin_orbit_eV_per_atom": -3.677, "band_gap_with_spin_orbit_eV": 0.73, "dimensions_of_bonding": 3, "is_polar": false, "nearest_neighbours_Å": {"Hf–O": 2.04, "Yb–O": 2.17}, "neighbours": {"Yb1 and Yb2": "7 O at 2.17 to 2.52 Å", "Hf1 and Hf2": "6 O at 2.04 to 2.19 Å", "O1": "2 Hf at 2.07 Å (140° apart) and 1 Yb at 2.28 Å", "O2 and O3": "2 Hf at 2.08 to 2.19 Å and 2 Yb at 2.17 to 2.52 Å", "O4, O5 and O6": "1 Hf at 2.04 to 2.15 Å and 3 Yb at 2.18 to 2.41 Å"}, "shortest_distances_of_other_pairs_Å": {"Hf–Hf": 3.4, "Yb–Hf": 3.42, "Yb–Yb": 3.5}, "lowest_mixture_of_other_formulas": [{"formula": "Yb2Hf4O11", "space_group": "Cm", "share_of_atoms": 0.671, "formation_energy_eV_per_atom": -3.726, "structure_is_by_analogy": true}, {"formula": "Yb2O3", "space_group": "Ia-3", "share_of_atoms": 0.329, "formation_energy_eV_per_atom": -3.469, "structure_is_from": "the Materials Project"}], "energy_above_that_mixture_meV_per_atom": -13}, "notes_on_the_results": {"notes": ["The lowest orders that were compared lie within 1 meV per magnetic atom of each other, so in this method the crystal would order only below about 10 K, if at all, unless other pairs of spins couple more strongly.", "Through its 7 O, Yb1 shares edges with 5 Yb and 4 Hf, and corners with 1 Yb and 2 Hf. Through its 7 O, Yb2 shares edges with 5 Yb and 3 Hf, and corners with 1 Yb and 3 Hf. Through its 6 O, Hf1 shares edges with 4 Yb, and corners with 4 Yb and 4 Hf (Hf–O–Hf 120 to 140°). Through its 6 O, Hf2 shares edges with 5 Yb and 1 Hf, and corners with 3 Yb and 2 Hf (Hf–O–Hf 120 to 140°).", "Learned potentials relaxed some other structures of this formula and put them higher, and DFT didn't calculate them, so one may still be lower.", "The relaxed crystal is itself among the listed phases, one built by analogy.", "The magnetic order is undecided, since the lowest states are too close to rank with confidence.", "The gap depends on the order: in r²SCAN and on the same k-points, another state, with a net moment of 4.0 μB per formula unit, has a gap that is 0.08 eV narrower.", "Its band edges weren't searched for again with spin–orbit coupling, so its gap with that may be too wide."]}, "run_times": {"relaxation_and_ground_state": ["The learned potential PET-MAD, first guess at the structure, which DFT may not use (19 atoms): 14 s on 4 vCPUs (Intel Xeon).", "Our DFT code, r²SCAN single point, 46 runs (spin-polarised): from 10 s (19 atoms, 54 k-points, light settings) to 1.9 min (19 atoms, 168 k-points) on 16 vCPUs, summing to 24 min.", "Our DFT code, r²SCAN single point (19 atoms, 54 k-points, light settings): 38 s on 4 vCPUs (Intel Xeon).", "Our DFT code, r²SCAN relaxation (19 atoms, 96 k-points, spin-polarised, 6 steps): 80 s on 16 vCPUs (Intel Xeon).", "Our DFT code, r²SCAN single point with band energies, 3 runs (38 atoms, spin-polarised): from 1.8 min (32 k-points, bands at 14 k-points) to 6.1 min (84 k-points, bands at 175 k-points) on 16 vCPUs (Intel Xeon), summing to 11 min.", "Our DFT code, r²SCAN+SOC single point with band energies (38 atoms, 32 k-points, bands at 14 k-points): 5.2 min on 16 vCPUs (Intel Xeon).", "Together these used 11 vCPU-hours."]}}